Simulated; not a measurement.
{"formula": "ZnGa2Se2S2", "space_group": "P1", "property": "relaxed structure and formation energy", "method": {"name": "r²SCAN", "program": "dft", "known_error": "On compounds other than oxides and halides in our tests, it missed measured formation enthalpies by 0.06 eV per atom and volumes by 1.6% on average. Its competing phases and elements may have used one too. Put on one zero, their energies agreed within 0.13 meV per atom in nine of ten, but about one magnetic run in fifty ended in another state."}, "notes": ["A learned potential took the relaxation's first steps, and DFT finished it. No distortion of lower symmetry was looked for, except any that an order of spins or orbitals brings, so the crystal may be unstable against one.", "The hull is built from a list of measured and predicted phases of these elements, in the same method. Most of those were relaxed by a learned potential and then loosely by DFT, which in a few left the potential's cell as it was.", "A label such as Ga1 counts that element's sites, in the structure's order.", "The formation energy is relative to hcp Zn, α-Ga, trigonal Se and orthorhombic S₈.", "Our list of phases has no other structure of this formula, so none was compared.", "The gap in r²SCAN is typically 20 to 30% too narrow, by our tests."], "structure": {"cell": {"a": 5.427, "b": 5.458, "c": 6.532, "alpha": 113.81, "beta": 114.32, "gamma": 90.05}, "sites": [["Zn", "1a", 0, 0, 0], ["Ga", "1a", 0.2604, 0.7597, 0.4988], ["Ga", "1a", 0.4989, 0.518, 0.9976], ["Se", "1a", 0.1065, 0.1421, 0.7287], ["Se", "1a", 0.8692, 0.3859, 0.269], ["S", "1a", 0.3841, 0.8827, 0.2522], ["S", "1a", 0.6221, 0.63, 0.745]], "relaxed_in": "r²SCAN", "before_relaxation": {"source": "a calculated one from the Open Quantum Materials Database", "space_group": "P1", "cell": {"a": 5.469, "b": 5.478, "c": 6.575, "alpha": 113.84, "beta": 114.36, "gamma": 90.02}, "sites": [["Zn", "1a", 0, 0, 0], ["Ga", "1a", 0.2624, 0.7614, 0.4996], ["Ga", "1a", 0.4995, 0.5228, 0.9994], ["Se", "1a", 0.1032, 0.1456, 0.7274], ["Se", "1a", 0.8681, 0.3859, 0.2719], ["S", "1a", 0.3899, 0.8923, 0.2574], ["S", "1a", 0.6246, 0.6251, 0.742]]}}, "values": {"formation_energy_eV_per_atom": -0.826, "energy_above_hull_meV_per_atom": 5, "cohesive_energy_eV_per_atom": 3.41, "band_gap_eV": 2.36, "gap_is_direct": true, "least_direct_gap_eV": 2.36, "density_g_per_cm3": 4.49, "volume_Å3_per_atom": 22.57, "magnetic_order": "none", "dimensions_of_bonding": 3, "is_polar": true, "nearest_neighbours_Å": {"Ga–S": 2.29, "Zn–S": 2.34, "Ga–Se": 2.41}, "neighbours": {"Zn": "2 S at 2.34 and 2.35 Å and 2 Se at 2.46 Å [ZnS₂Se₂ tetrahedron]", "Ga1 and Ga2": "2 S at 2.29 to 2.30 Å and 2 Se at 2.41 Å [GaS₂Se₂ tetrahedron, angles 104 to 114°]", "Se1 and Se2": "2 Ga at 2.41 Å and 1 Zn at 2.46 Å", "S1 and S2": "2 Ga at 2.29 to 2.30 Å and 1 Zn at 2.34 to 2.35 Å"}, "shortest_distances_of_other_pairs_Å": {"Zn–Ga": 3.74, "Ga–Ga": 3.75}, "lowest_mixture_of_other_formulas": [{"formula": "ZnGa2S4", "space_group": "I-4", "share_of_atoms": 0.5, "formation_energy_eV_per_atom": -0.891, "structure_is_from": "the Materials Project"}, {"formula": "ZnGa2Se4", "space_group": "I-4", "share_of_atoms": 0.5, "formation_energy_eV_per_atom": -0.772, "structure_is_from": "the Materials Project"}], "energy_above_that_mixture_meV_per_atom": 5}, "notes_on_the_results": {"notes": ["Through its 2 Se and 2 S, Zn shares corners with 8 Ga. Through its 2 Se and 2 S, each Ga shares corners with 4 Zn and 4 Ga (Ga–S/Se–Ga 106 to 110°).", "No moments survive from a start with parallel spins.", "The band gap is direct, at Γ."]}, "run_times": {"relaxation_and_ground_state": ["The learned potential PET-MAD, first guess at the structure, which DFT may not use (7 atoms): 13 s on 4 vCPUs (Intel Xeon).", "r²SCAN single point (7 atoms, 72 k-points, spin-polarised): 21 s on 4 vCPUs (AMD EPYC).", "r²SCAN single point (7 atoms, 294 k-points): 11 s on 16 vCPUs (AMD EPYC).", "r²SCAN relaxation (7 atoms, 72 k-points, 4 steps): 9 s on 16 vCPUs (AMD EPYC).", "r²SCAN single point with band energies (7 atoms, 72 k-points, bands at 245 k-points): 17 s on 16 vCPUs (AMD EPYC).", "r²SCAN single point with band energies (7 atoms, 72 k-points, bands at 7 k-points): 12 s on 4 vCPUs (AMD EPYC).", "Together these used 13 vCPU-minutes."]}}